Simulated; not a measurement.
{"title": "On HfF₄(100), SiCl₄ hands one Cl to one Hf atom, and leaves with one of the surface's halogen atoms", "sort": "barrier of a ligand exchange", "process": "A model of a step in thermal atomic layer etching. Materials and reagents are varied systematically, so this pair needn't be a known or workable etch.", "equation": "F* + SiCl₄ → Cl* + SiFCl₃", "notation": "A star marks what is bound to the surface. Each gas is the one written molecule, though some would condense or form dimers, as those of Al and Ga do strongly.", "surface": "HfF₄(100). The reacting atom is one of the top Hf atoms, chosen for its low coordination. It starts with 6 F as neighbours, of which 1 F is terminal. Only paths that hand the ligand to that atom were searched.", "series": [{"series": "On fluorides and fluorinated surfaces, SiCl₄ hands one Cl to a metal atom, and leaves with one of the surface's halogen atoms", "what_changes": "the surface", "here": "HfF₄(100)"}, {"series": "On surfaces of HfF₄, SiCl₄ hands one Cl to a metal atom, and leaves with one of the surface's halogen atoms", "what_changes": "the face or the site", "here": "HfF₄(100)"}, {"series": "On HfF₄(100), a reagent hands one Cl to one Hf atom, and leaves with one of the surface's halogen atoms", "what_changes": "the reagent", "here": "SiCl₄"}, {"series": "On HfF₄(100), MCl₄ hands one Cl to one Hf atom, and leaves with one of the surface's halogen atoms", "what_changes": "the central atom M", "here": "Si"}, {"series": "On HfF₄(100), a compound of Si hands one Cl to one Hf atom, and leaves with one of the surface's halogen atoms", "what_changes": "the ligands that stay", "here": "SiCl₄"}, {"series": "On HfF₄(100), SiCl₄ hands one Cl after another to one Hf atom", "what_changes": "the number that the atom has already", "here": 0}, {"series": "On HfF₄(100), SiL₄ hands one L to one Hf atom, and leaves with one of the surface's halogen atoms", "what_changes": "the ligand L", "here": "Cl"}], "method": {"slab": "The slab was cut from the crystal, at r²SCAN+rVV10's lattice, as a stoichiometric and nonpolar one whose ending the learned potential PET-MAD chose. Both its sides were relaxed in r²SCAN+rVV10 before its lowest atoms were held. For this record DFT relaxed all but the 54 held atoms of the slab's 160 (Hf₃₂F₁₂₈), in a periodic cell of 12.51 by 12.51 Å at 104° (1.52 nm²) that is 30 Å high.", "dft": "Plane-wave PAW DFT, with a cutoff of 570 eV (around which the plane waves fade out), the Γ point alone, Gaussian smearing of 0.02 eV and a dipole correction. Each gas is one molecule in a box, at the same cutoff. Structures were converged on r²SCAN+rVV10's own forces, to 0.03 eV/Å unless a doubt says otherwise, by our optimiser, in which a learned potential only chooses the next point. Each energy is then a single point with a search for lower electronic states, magnetic ones included. The values in HSE06-D3(BJ), rev-vdW-DF2, RPBE and ωB97M-V are such single points on r²SCAN+rVV10's structures, and not those methods' own minima or saddles. RPBE has no dispersion term, so can put a state that dispersion binds, as it does a large adsorbed molecule, far too high.", "search": "Paths were searched with the potential PET-MAD (PET-MAD-S 1.6, learned from r²SCAN without spin), with D3(BJ) added. From 60 choices of reacting atoms it relaxed 224 poses with the bonds half made, tried to climb from 32 of them to saddles, and drove the bonds from 20 other starts, and found 34 paths, repeats included. The choices were of these sorts: Si goes to a terminal F of the same Hf atom; Si goes to a terminal F that isn't bonded to that Hf atom; Si goes to a bridging F of the same Hf atom; Si goes to a bridging F that isn't bonded to that Hf atom. 7 of the lowest paths were then tried in DFT. The record gives one that runs downhill from the gas if there is one, and otherwise the lowest, preferring those without side reactions. Each saddle has a negative curvature in DFT, and was followed down on both sides. A lower path, or another reaction altogether, may exist. Any barrier between the gas and the path's start wasn't searched for in DFT. Where a path's products lie above its saddle, it was ranked mostly by their energy in the potential. The potential also searched for deeper bound states, from about 30 starts in which the ligand had already passed. In r²SCAN+rVV10, none had a rise to the products over 0.1 eV above the path's largest.", "zero_point_terms": "They are harmonic, from the vibrations of 12 atoms at and around the reacting bonds, with all the others held.", "warnings": "The optimiser's points go through the program's interface for dynamics, which can warn of a trajectory's energy whenever the search jumps to an unrelated structure. A real change of electronic state at a given structure shows against its single point, and is then listed as a doubt."}, "known_errors": ["This sort missed our check against the temperatures at which chlorosilanes begin to exchange Cl for F on fluoride powders, which tests only an order. Over 14 cases, the path's highest point over the free reagent in r²SCAN+rVV10 put 16 of 22 like pairs (73%) in the measured order, where the mark was 75% and chance gives 50%. No other reagent or sort of surface was tested. Si(CH₃)₄, which doesn't react, lay above SiCl₄ on 5 of the 5 fluorides that have both values, where the mark was 5 of 6. No single step's measured barrier was found.", "A search with twice the effort and another seed led DFT to a highest saddle or a product over 0.1 eV lower in 8 of 28 repeated cases (by up to 1.19 eV), and to another sort of outcome in 3. On bare oxides alone, it found a lower one in 4 of 7. A finer k-mesh changed 14 cases' energies by 0.003 eV on average (0.4% of their mean size), and by at most 0.01.", "Molecules and crystals passed our check of the changes between like cases, against measured or tabulated enthalpies, which include the vibrations that these energies lack. r²SCAN+rVV10's mean errors, with their shares of the enthalpies' mean size, were 0.17 eV (5%) for 19 sublimations of halides, 0.10 eV (9%) for 13 gaseous dimers and adducts, 0.31 eV (33%) for 9 gas reactions that each exchange two to four F for Cl (half of it from InF₃ alone) and 0.33 eV (35%) for 4 reactions that form gaseous acetylacetonates. In the first two groups its values mostly lie above the enthalpies. On r²SCAN+rVV10's structures the four shares were 4, 8, 50 and 52% in HSE06-D3(BJ); 11, 10, 39 and 46% in rev-vdW-DF2; 43, 42, 41 and 53% in RPBE; 4, 5, 35 and 24% in ωB97M-V.", "Energies are electronic ones, extrapolated to no smearing, with no zero-point, thermal or entropy terms and no spin–orbit coupling. They hold for this slab and coverage, and the slab's size wasn't varied for this case."], "reacting_bonds": {"site_and_mechanism": "Si goes to a terminal F of the same Hf atom", "bonds_to_form": ["Cl162–Hf30", "Si161–F148"], "bonds_to_break": ["Si161–Cl162"], "bonds_free_to_break_or_stay": ["F148–Hf30"]}, "outcome": "One saddle was found on the path.", "values": [{"quantity": "barrier", "definition": "The energy of the saddle less that of the path's start.", "eV": {"r²SCAN+rVV10": 0.85, "HSE06-D3(BJ)": 0.83, "rev-vdW-DF2": 0.8, "RPBE": 0.8, "ωB97M-V": 0.86}, "agreement": "The slab's 4 methods with dispersion span 0.06 eV, or 7% of r²SCAN+rVV10's value.", "zero_point_term_to_add_eV": {"r²SCAN+rVV10": -0.01}}, {"quantity": "saddle's energy from the gas", "definition": "The energy of the saddle less that of the reactants apart. It's negative where the saddle lies below the gas's level.", "eV": {"r²SCAN+rVV10": 0.24, "HSE06-D3(BJ)": 0.27, "rev-vdW-DF2": 0.42, "RPBE": 1.44, "ωB97M-V": 0.24}, "agreement": "The slab's 4 methods with dispersion agree on the sign, and span 0.18 eV, or 75% of r²SCAN+rVV10's value. RPBE, without dispersion, has the same sign as r²SCAN+rVV10.", "zero_point_term_to_add_eV": {"r²SCAN+rVV10": 0.02}}, {"quantity": "reverse barrier", "definition": "The energy of the saddle less that of the path's end.", "eV": {"r²SCAN+rVV10": 0.97, "HSE06-D3(BJ)": 0.91, "rev-vdW-DF2": 0.79, "RPBE": 0.61, "ωB97M-V": 0.98}, "agreement": "The slab's 4 methods with dispersion span 0.19 eV, or 20% of r²SCAN+rVV10's value.", "zero_point_term_to_add_eV": {"r²SCAN+rVV10": -0.03}}, {"quantity": "largest rise", "definition": "Each method's own largest rise from one state to a later one, between the reactants and the products, among the states that it calculated. In r²SCAN+rVV10 it's from the path's start to the saddle.", "eV": {"r²SCAN+rVV10": 0.85, "HSE06-D3(BJ)": 0.83, "rev-vdW-DF2": 0.8, "RPBE": 1.44, "ωB97M-V": 0.86}, "agreement": "The slab's 4 methods with dispersion span 0.06 eV, or 7% of r²SCAN+rVV10's value.", "zero_point_term_to_add_eV": {"r²SCAN+rVV10": -0.01}}, {"quantity": "adsorption energy", "definition": "The energy of the path's start less that of the reactants apart. It's negative where the gas binds, before it reacts. Only places near the reacting sites were searched.", "eV": {"r²SCAN+rVV10": -0.6, "HSE06-D3(BJ)": -0.57, "rev-vdW-DF2": -0.38, "RPBE": 0.64, "ωB97M-V": -0.62}, "agreement": "The slab's 4 methods with dispersion agree on the sign, and span 0.24 eV, or 40% of r²SCAN+rVV10's value. RPBE, without dispersion, has the opposite sign to r²SCAN+rVV10.", "zero_point_term_to_add_eV": {"r²SCAN+rVV10": 0.03}}, {"quantity": "reaction energy", "definition": "The energy of the products apart less that of the reactants apart. It's negative where the step releases energy. The surface after was relaxed from this path's end, and may not be in its lowest form.", "eV": {"r²SCAN+rVV10": -0.3, "HSE06-D3(BJ)": -0.29, "rev-vdW-DF2": -0.23, "RPBE": -0.1, "ωB97M-V": -0.3}, "agreement": "The slab's 4 methods with dispersion agree on the sign, and span 0.07 eV, or 23% of r²SCAN+rVV10's value. RPBE, without dispersion, has the same sign as r²SCAN+rVV10.", "zero_point_term_to_add_eV": {"r²SCAN+rVV10": 0.01}}, {"quantity": "reaction energy before anything leaves", "definition": "The energy of the path's end less that of the reactants apart.", "eV": {"r²SCAN+rVV10": -0.73, "HSE06-D3(BJ)": -0.64, "rev-vdW-DF2": -0.37, "RPBE": 0.83, "ωB97M-V": -0.74}, "agreement": "The slab's 4 methods with dispersion agree on the sign, and span 0.37 eV, or 51% of r²SCAN+rVV10's value. RPBE, without dispersion, has the opposite sign to r²SCAN+rVV10.", "zero_point_term_to_add_eV": {"r²SCAN+rVV10": 0.05}}, {"quantity": "desorption energy of what leaves", "definition": "The energy of the products apart less that of the path's end. It includes the surface's relaxation afterwards, and no barrier to it was searched for.", "eV": {"r²SCAN+rVV10": 0.42, "HSE06-D3(BJ)": 0.36, "rev-vdW-DF2": 0.14, "RPBE": -0.93, "ωB97M-V": 0.44}, "agreement": "The slab's 4 methods with dispersion agree on the sign, and span 0.30 eV, or 71% of r²SCAN+rVV10's value. RPBE, without dispersion, has the opposite sign to r²SCAN+rVV10.", "zero_point_term_to_add_eV": {"r²SCAN+rVV10": -0.03}}], "rate_constants": {"about": "log₁₀ of rates in s⁻¹ over one saddle at one site, by harmonic transition-state theory. Each takes its method's energies, and r²SCAN+rVV10's quantum vibrations of the atoms that the zero-point terms cover, with those under 50 cm⁻¹ raised to that. The spread is that of the methods with dispersion. It isn't the whole error, since tunnelling, other paths, anharmonic motion and the other atoms' entropy are left out. None is given where a barrier is too low for the theory, or from a molecule that the method binds by under 3kT. They haven't been checked against measurements, and aren't rates of growth or etching.", "tables": [{"of": "From the gas over the saddle. It's for a free site and an ideal gas at 1 Torr, and holds while adsorbed molecules mostly desorb again. None is given where they would mostly fill the site.", "rates": [{"celsius": 150, "log10_per_second": {"r²SCAN+rVV10": -3.4, "HSE06-D3(BJ)": -3.7, "rev-vdW-DF2": -5.5, "RPBE": -17.6, "ωB97M-V": -3.4}, "spread_in_decades": 2.1}, {"celsius": 250, "log10_per_second": {"r²SCAN+rVV10": -2.7, "HSE06-D3(BJ)": -2.9, "rev-vdW-DF2": -4.4, "RPBE": -14.2, "ωB97M-V": -2.6}, "spread_in_decades": 1.8}, {"celsius": 350, "log10_per_second": {"r²SCAN+rVV10": -2.1, "HSE06-D3(BJ)": -2.4, "rev-vdW-DF2": -3.6, "RPBE": -11.8, "ωB97M-V": -2.1}, "spread_in_decades": 1.5}]}, {"of": "From the path's start over the saddle. The molecule can desorb instead, so this doesn't rank gases by how readily they react.", "rates": [{"celsius": 150, "log10_per_second": {"r²SCAN+rVV10": 1.7, "HSE06-D3(BJ)": 1.9, "rev-vdW-DF2": 2.3, "RPBE": null, "ωB97M-V": 1.6}, "spread_in_decades": 0.7}, {"celsius": 250, "log10_per_second": {"r²SCAN+rVV10": 3.6, "HSE06-D3(BJ)": 3.7, "rev-vdW-DF2": 4.1, "RPBE": null, "ωB97M-V": 3.5}, "spread_in_decades": 0.6}, {"celsius": 350, "log10_per_second": {"r²SCAN+rVV10": 4.9, "HSE06-D3(BJ)": 5.0, "rev-vdW-DF2": 5.3, "RPBE": null, "ωB97M-V": 4.8}, "spread_in_decades": 0.5}]}, {"of": "Backwards from the path's end over the saddle. The molecule can desorb instead, so this doesn't rank gases by how readily they react.", "rates": [{"celsius": 150, "log10_per_second": {"r²SCAN+rVV10": 0.9, "HSE06-D3(BJ)": 1.6, "rev-vdW-DF2": 3.0, "RPBE": null, "ωB97M-V": 0.8}, "spread_in_decades": 2.2}, {"celsius": 250, "log10_per_second": {"r²SCAN+rVV10": 3.0, "HSE06-D3(BJ)": 3.6, "rev-vdW-DF2": null, "RPBE": null, "ωB97M-V": 3.0}}, {"celsius": 350, "log10_per_second": {"r²SCAN+rVV10": 4.5, "HSE06-D3(BJ)": 5.0, "rev-vdW-DF2": null, "RPBE": null, "ωB97M-V": 4.4}}]}]}, "states": {"about": "All of these are r²SCAN+rVV10's, unless a key names another method. An atom's number is its place in the cell, and a bonded neighbour is any atom within about 1.3 times the sum of the covalent radii, which at a saddle can be a mere contact. Energies count from the surface before the step, with any arriving gas far away. An imaginary wavenumber is from DFT's curvature along a direction that the optimiser's model gave, so its size is a lower limit. A slab's gap and edges are those of the whole thin slab at its k-points, surface states and underside included, so they aren't the material's own. Where a molecule has no bound empty level, its LUMO is a state of its box. The dipole is the whole cell's, and is positive where its positive end is on top.", "in_order": [{"state": "the surface before the step", "is": "a minimum", "lengths_Å": {"F148–Hf30": 1.87}, "bonded_neighbours_Å": {"Hf30": "F148 1.87, F128 2.01, F134 2.02, F117 2.02, F139 2.04, F109 2.11", "F148": "Hf30 1.87"}, "bader_charges_e": {"Hf30": 2.91, "F148": -0.66}, "gap_eV": {"r²SCAN+rVV10": 6.04, "HSE06-D3(BJ)": 7.61}, "band_edges_from_the_vacuum_eV": {"r²SCAN+rVV10": {"highest_filled": -10.82, "lowest_empty": -4.78}, "HSE06-D3(BJ)": {"highest_filled": -11.98, "lowest_empty": -4.38}}, "dipole_e_Å": 0.0}, {"state": "the arriving gas", "is": "a molecule of SiCl₄", "lengths_Å": {"Si161–Cl162": 2.02}, "bonded_neighbours_Å": {"Si161": "Cl165 2.02, Cl162 2.02, Cl163 2.02, Cl164 2.02", "Cl162": "Si161 2.02"}, "bader_charges_e": {"Si161": 3.03, "Cl162": -0.76}, "homo_lumo_gap_eV": {"r²SCAN+rVV10": 7.08, "HSE06-D3(BJ)": 7.89}}, {"state": "the path's start", "is": "a minimum", "energy_eV": -0.6, "lengths_Å": {"Cl162–Hf30": 2.9, "Si161–F148": 3.71, "Si161–Cl162": 2.1, "F148–Hf30": 1.88}, "bonded_neighbours_Å": {"Hf30": "F148 1.88, F134 2.03, F128 2.04, F117 2.05, F139 2.06, F109 2.07, Cl162 2.90", "F148": "Hf30 1.88", "Si161": "Cl164 2.00, Cl163 2.00, Cl165 2.00, Cl162 2.10", "Cl162": "Si161 2.10, Hf30 2.90"}, "bader_charges_e": {"Hf30": 2.9, "F148": -0.67, "Si161": 3.03, "Cl162": -0.74, "sum over the atoms from the gas": 0.09}, "gap_eV": {"r²SCAN+rVV10": 4.62, "HSE06-D3(BJ)": 5.7}, "dipole_e_Å": 0.46}, {"state": "the saddle", "is": "a saddle", "energy_eV": 0.24, "lengths_Å": {"Cl162–Hf30": 2.55, "Si161–F148": 1.94, "Si161–Cl162": 2.32, "F148–Hf30": 2.07}, "angles_deg": {"Si161–Cl162–Hf30": 93, "F148–Hf30–Cl162": 68, "Cl162–Si161–F148": 75, "Hf30–F148–Si161": 124}, "imaginary_wavenumber_per_cm": 84, "bonded_neighbours_Å": {"Hf30": "F134 2.02, F128 2.02, F117 2.03, F139 2.07, F109 2.07, F148 2.07, Cl162 2.55", "F148": "Si161 1.94, Hf30 2.07", "Si161": "F148 1.94, Cl165 2.01, Cl163 2.04, Cl164 2.06, Cl162 2.32", "Cl162": "Si161 2.32, Hf30 2.55"}, "bader_charges_e": {"Hf30": 2.9, "F148": -0.81, "Si161": 3.01, "Cl162": -0.66}, "gap_eV": {"r²SCAN+rVV10": 3.62, "HSE06-D3(BJ)": 4.71}, "dipole_e_Å": 0.07}, {"state": "the path's end", "is": "a minimum", "energy_eV": -0.73, "lengths_Å": {"Cl162–Hf30": 2.34, "Si161–F148": 1.65, "Si161–Cl162": 3.55, "F148–Hf30": 2.29}, "bonded_neighbours_Å": {"Hf30": "F109 2.02, F134 2.03, F128 2.06, F117 2.06, F139 2.11, F148 2.29, Cl162 2.34", "F148": "Si161 1.65, Hf30 2.29", "Si161": "F148 1.65, Cl163 1.99, Cl164 2.00, Cl165 2.00", "Cl162": "Hf30 2.34"}, "bader_charges_e": {"Hf30": 2.85, "F148": -0.87, "Si161": 3.12, "Cl162": -0.59}, "gap_eV": {"r²SCAN+rVV10": 4.26, "HSE06-D3(BJ)": 5.36}, "dipole_e_Å": 0.41}, {"state": "the surface after the step", "is": "a minimum", "lengths_Å": {"Cl162–Hf30": 2.3}, "bonded_neighbours_Å": {"Hf30": "F128 2.00, F134 2.02, F117 2.02, F139 2.04, F109 2.10, Cl162 2.30", "Cl162": "Hf30 2.30"}, "bader_charges_e": {"Hf30": 2.82, "Cl162": -0.57}, "gap_eV": {"r²SCAN+rVV10": 4.67, "HSE06-D3(BJ)": 5.77}, "band_edges_from_the_vacuum_eV": {"r²SCAN+rVV10": {"highest_filled": -9.41, "lowest_empty": -4.73}, "HSE06-D3(BJ)": {"highest_filled": -10.09, "lowest_empty": -4.32}}, "dipole_e_Å": 0.04}, {"state": "the leaving gas", "is": "a molecule of SiCl₃F", "lengths_Å": {"Si161–F148": 1.57}, "bonded_neighbours_Å": {"F148": "Si161 1.57", "Si161": "F148 1.57, Cl163 2.01, Cl165 2.01, Cl164 2.01"}, "bader_charges_e": {"F148": -0.86, "Si161": 3.14}, "homo_lumo_gap_eV": {"r²SCAN+rVV10": 7.46, "HSE06-D3(BJ)": 8.19}}]}, "structures": {"about": "Positions in Å of the reacting groups and the atoms that hold them, with the vacuum along +z. The minima and saddles are r²SCAN+rVV10's. The slab is periodic in its plane, so two bonded atoms may be printed a cell apart.", "the path's start": "Hf30 4.26 6.51 17.83; F109 5.41 5.95 16.20; F117 3.86 4.52 18.13; F128 5.79 7.84 18.09; F134 3.50 8.28 17.19; F139 2.79 6.07 16.45; F148 3.60 6.76 19.57; Si161 6.60 5.16 21.05; Cl162 6.59 5.21 18.95; Cl163 5.24 3.79 21.59; Cl164 8.47 4.63 21.53; Cl165 6.12 6.99 21.71", "the saddle": "Hf30 4.17 6.52 17.88; F109 5.36 6.01 16.27; F117 3.99 4.51 18.06; F128 5.90 7.51 18.26; F134 3.67 8.35 17.19; F139 2.81 6.10 16.39; F148 2.41 6.81 18.93; Si161 2.22 6.55 20.84; Cl162 4.46 6.17 20.40; Cl163 0.39 5.80 20.37; Cl164 2.50 5.58 22.64; Cl165 2.18 8.52 21.24", "the path's end": "Hf30 4.28 6.53 17.85; F109 5.41 5.94 16.28; F117 3.94 4.51 18.05; F128 5.73 7.98 17.73; F134 3.34 8.29 17.46; F139 2.83 6.09 16.38; F148 2.35 6.41 19.07; Si161 1.75 6.19 20.59; Cl162 5.24 6.30 19.97; Cl163 -0.20 5.89 20.37; Cl164 2.64 4.60 21.41; Cl165 2.18 7.91 21.52"}, "run_times": ["search for a molecule's low forms with the learned potential OrbMol-v2, 2 runs (5 atoms): 13 to 18 s each on 8 vCPUs (AMD EPYC).", "search for the step's paths with the learned potential PET-MAD and D3(BJ) (165 atoms): 6,139 s on 16 vCPUs (AMD EPYC).", "r²SCAN+rVV10 relaxation, with the learned potential PET-MAD choosing the steps, 11 runs (160 to 165 atoms): 63 to 154 s each on 16 vCPUs (AMD EPYC, Intel Xeon).", "r²SCAN+rVV10 single point, with a search for lower electronic states, 14 runs (160 to 165 atoms): 126 to 312 s each on 16 vCPUs (AMD EPYC, Intel Xeon).", "r²SCAN+rVV10 relaxation of a molecule in the DFT code, with the learned potential PET-MAD choosing the steps, 3 runs (5 atoms): 15 to 17 s each on 8 vCPUs (AMD EPYC).", "r²SCAN+rVV10 single point of a molecule in the DFT code, with a search for lower electronic states, 5 runs (5 atoms): 22 to 35 s each on 8 vCPUs (AMD EPYC).", "r²SCAN+rVV10 search for saddles and their ends in the DFT code, with the learned potential PET-MAD choosing the steps (165 atoms): 1,777 s on 16 vCPUs (AMD EPYC).", "rev-vdW-DF2 single point of a molecule in the DFT code, with a search for lower electronic states, 4 runs (5 atoms): 15 to 26 s each on 8 vCPUs (AMD EPYC).", "RPBE single point of a molecule in the DFT code, with a search for lower electronic states, 4 runs (5 atoms): 8 to 12 s each on 8 vCPUs (AMD EPYC).", "HSE06-D3(BJ) single point of a molecule in the DFT code, with a search for lower electronic states, 4 runs (5 atoms): 16 to 29 s each on 8 vCPUs (AMD EPYC).", "ωB97M-V single point of a molecule in the DFT code, with a search for lower electronic states, 4 runs (5 atoms): 55 to 99 s each on 8 vCPUs (AMD EPYC).", "rev-vdW-DF2 single point, with a search for lower electronic states, 3 runs (160 atoms): 73 to 95 s each on 16 vCPUs (AMD EPYC).", "RPBE single point, with a search for lower electronic states, 3 runs (160 atoms): 57 to 61 s each on 16 vCPUs (AMD EPYC).", "HSE06-D3(BJ) single point, with a search for lower electronic states (160 atoms): 26 s on one H100.", "ωB97M-V single point, with a search for lower electronic states, 3 runs (160 atoms): 65 to 73 s each on one H200.", "rev-vdW-DF2 single points on 4 structures in the DFT code, with a search for lower electronic states (165 atoms): 458 s on 16 vCPUs (AMD EPYC).", "RPBE single points on 4 structures in the DFT code, with a search for lower electronic states (165 atoms): 246 s on 16 vCPUs (AMD EPYC).", "HSE06-D3(BJ) single points on 4 structures in the DFT code, with a search for lower electronic states (165 atoms): 98 s on one H200.", "ωB97M-V single points on 4 structures in the DFT code, with a search for lower electronic states (165 atoms): 276 s on one H200.", "r²SCAN+rVV10 force constants by finite differences in the DFT code, 5 runs (160 to 165 atoms): 487 to 1,045 s each on 16 vCPUs (AMD EPYC).", "r²SCAN+rVV10 force constants by finite differences in the DFT code, 2 runs (5 atoms): 74 to 100 s each on 8 vCPUs (AMD EPYC).", "search for bound states with the learned potential PET-MAD and D3(BJ) (165 atoms): 355 s on 16 vCPUs (Intel Xeon).", "HSE06-D3(BJ) single point, with a search for lower electronic states, 2 runs (160 atoms): 26 to 29 s each on one H200.", "search for low forms with the learned potential PET-MAD and D3(BJ) (160 atoms): 2,476 s on 16 vCPUs (AMD EPYC).", "r²SCAN+rVV10 relaxation of a molecule in the DFT code, with the learned potential OrbMol-v2 choosing the steps, 2 runs (5 atoms): 16 to 17 s each on 16 vCPUs (AMD EPYC)."]}